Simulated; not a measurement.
{"formula": "CoPd3", "space_group": "Pmm2", "property": "relaxed structure and formation energy", "method": {"name": "r²SCAN", "program": "dft", "known_error": "On magnetic metals in our tests, it missed measured formation enthalpies by 0.08 eV per atom and volumes by 2% on average. Its competing phases and elements may have used any of our builds. Put on one zero, their energies agreed within 0.13 meV per atom in nine of ten, but about one magnetic run in fifty ended in another state."}, "notes": ["A learned potential took the relaxation's first steps, and DFT finished it. No distortion of lower symmetry was looked for, except any that an order of spins or orbitals brings, so the crystal may be unstable against one.", "The hull is built from a list of measured and predicted phases of these elements, in the same method. Most of those were relaxed by a learned potential and then loosely by DFT, which in a few left the potential's cell as it was.", "In our tests the cohesive energies of 22 transition metals missed by 0.4 eV per atom on average, and a compound carries its elements' errors in proportion.", "The states at the Fermi level are averaged over about 0.1 eV.", "A label such as Pd1 counts that element's sites, in the structure's order.", "The formation energy is relative to ferromagnetic fcc Co (lower in r²SCAN than its usual form) and fcc Pd (ferromagnetic in r²SCAN, unlike the real metal; the moments lower that metal by about 10 meV per Pd atom).", "r²SCAN puts the magnetic metals Cr, Fe and Co too low in energy beside many of their compounds, so one that has been made can seem unstable, most of all where that element is among its competing phases. In our tests, the formation energies of CoSb, Co₂P, Zr₂Co, HfCo₂, FeGe, FeSi and Cr₃Si lay about 0.1 to 0.2 eV per atom above measured ones, but those of Pt's alloys with Cr or Fe (CrPt₃, FePt, FePt₃ and Fe₃Pt) lay about as far below.", "r²SCAN can give a metal moments that are too large, or that the real one lacks, and can choose the wrong order."], "structure": {"cell": {"a": 2.736, "b": 4.425, "c": 4.719}, "sites": [["Co", "1a", 0, 0, 0], ["Pd", "1b", 0, 0.5, 0.3193], ["Pd", "1c", 0.5, 0, 0.4951], ["Pd", "1d", 0.5, 0.5, 0.8282]], "relaxed_in": "r²SCAN", "before_relaxation": {"source": "a calculated one from the Alexandria database", "space_group": "Pmm2", "cell": {"a": 2.751, "b": 4.448, "c": 4.745}, "sites": [["Co", "1a", 0, 0, 0], ["Pd", "1b", 0, 0.5, 0.3226], ["Pd", "1c", 0.5, 0, 0.4999], ["Pd", "1d", 0.5, 0.5, 0.834]]}}, "values": {"formation_energy_eV_per_atom": 0.038, "energy_above_hull_meV_per_atom": 61, "cohesive_energy_eV_per_atom": 4.22, "band_gap_eV": 0.0, "states_at_fermi_level_per_eV_per_atom": 0.94, "unenhanced_sommerfeld_coefficient_mJ_per_K2_per_mol_of_atoms": 2.22, "density_g_per_cm3": 10.99, "volume_Å3_per_atom": 14.28, "magnetic_order": "ferromagnetic", "kind_of_order_is_decided_in_this_method": true, "net_moment_μB_per_formula_unit": 3.04, "dimensions_of_bonding": 3, "is_polar": true, "nearest_neighbours_Å": {"Co–Pd": 2.68, "Pd–Pd": 2.69}, "neighbours": {"Co": "10 Pd at 2.68 to 2.75 Å and 2 Co at 2.74 Å [anticuboctahedron]", "Pd1": "2 Co at 2.68 Å and 10 Pd at 2.69 to 2.76 Å [anticuboctahedron]", "Pd2": "4 Co (2 at 2.71 and 2 at 2.75 Å) and 8 Pd (2 at 2.71, 4 at 2.73 and 2 at 2.74 Å) [anticuboctahedron]", "Pd3": "8 Pd at 2.69 to 2.76 Å and 4 Co at 2.72 Å [anticuboctahedron]"}, "lowest_mixture_of_other_formulas": [{"formula": "CoPd2", "space_group": "I4/mmm", "share_of_atoms": 0.625, "formation_energy_eV_per_atom": -0.025, "structure_is_from": "Alexandria"}, {"formula": "CoPd8", "space_group": "I4/mmm", "share_of_atoms": 0.375, "formation_energy_eV_per_atom": -0.021, "structure_is_from": "OQMD"}], "energy_above_that_mixture_meV_per_atom": 61}, "measured": ["Measured on CoPd3 (phase not stated): saturation moment per atom 0.84 μB.", "Measured on CoPd3 (alloy, Fm-3m): saturation moment per atom 0.85 μB (magnetic induction)."], "notes_on_the_results": {"notes": ["Another structure of this formula, one from Alexandria in space group P4/mmm, lies 57 meV per atom below the crystal. That structure has a formation energy of −0.019 eV per atom and 14.1 Å³ per atom, and is listed with 4 atoms in its primitive cell. On its own mesh of k-points, that structure's gap is zero in r²SCAN."]}, "run_times": {"relaxation_and_ground_state": ["The learned potential PET-OMat, first guess at the structure, which DFT may not use (4 atoms): 9 s on 4 vCPUs (AMD EPYC).", "r²SCAN single point, 13 runs: from 6 s (4 atoms, 720 k-points, light settings) to 33 s (8 atoms, 360 k-points, spin-polarised, light settings) on 4 vCPUs, summing to 4.2 min.", "r²SCAN single point, 4 runs (spin-polarised): from 37 s (16 atoms, 224 k-points, light settings) to 67 s (16 atoms, 936 k-points) on 16 vCPUs, summing to 3.8 min.", "r²SCAN relaxation, 7 runs (spin-polarised): from 10 s (8 atoms, 324 k-points, 5 steps) to 2.7 min (16 atoms, 936 k-points, 4 steps) on 16 vCPUs, summing to 6.7 min.", "r²SCAN single point with band energies (4 atoms, 3,744 k-points, bands at 569 k-points, spin-polarised): 42 s on 16 vCPUs (Intel Xeon).", "Together these used 3.3 vCPU-hours."]}}